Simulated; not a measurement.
{"formula": "Ti2VFe3", "space_group": "P4/mmm", "property": "magnetic ground state among collinear orders", "method": {"name": "r²SCAN", "program": "dft", "known_error": "On metals of V to Ni other than oxides and halides in our tests, it told rightly whether a magnet has a net moment or is an antiferromagnet in 82 of 96, made strong magnets' net moments 14% too large on average, and gave moments to 13 of 22 that have no magnetic order. Its competing phases and elements may have used any of our builds. Put on one zero, their energies agreed within 0.13 meV per atom in nine of ten, but about one magnetic run in fifty ended in another state."}, "notes": ["The moments are spins alone, and a site's is that within a sphere whose radius is about 0.4 of its atom's shortest bond.", "A label such as Fe1 counts that element's sites, in the structure's order.", "The polarisation is averaged over about 0.1 eV.", "Moments that are too large can reverse the polarisation's sign, as they do in iron.", "r²SCAN puts the magnetic metals Cr, Fe and Co too low in energy beside many of their compounds, so one that has been made can seem unstable, most of all where that element is among its competing phases.", "In our tests r²SCAN made most magnetic metals' net moments too large, a few by over half. A weak moment can be several times too large, and even a large one may not be real."], "caution": "Some of these results are doubtful; see the notes after them.", "structure": {"cell": {"a": 2.977, "c": 8.987}, "sites": [["Ti", "2g", 0, 0, 0.3336], ["V", "1a", 0, 0, 0], ["Fe", "1d", 0.5, 0.5, 0.5], ["Fe", "2h", 0.5, 0.5, 0.158]], "relaxed_in": "r²SCAN", "starting_structure": "a calculated one from the Alexandria database"}, "values": {"magnetic_order": "ferrimagnetic", "kind_of_order_is_decided_in_this_method": true, "net_moment_μB_per_formula_unit": 1.81, "magnetisation_T": 0.27, "site_moments_μB": {"Ti": -0.83, "V": -1.51, "Fe1": 1.85, "Fe2": 2.26}, "spin_polarisation_at_fermi_level_percent": 4, "list_of_orders": [{"order": "the ground state's order (spins opposed in all of the Fe2–V pairs at 2.54 Å, all of the Fe1–Ti pairs at 2.58 Å, none of the Fe2–Fe2 pairs at 2.84 Å and none of the Fe1–Fe1 pairs at 2.98 Å)", "energy_meV_per_magnetic_atom": 0}, {"order": "spins opposed in all of the Fe1–Ti pairs at 2.58 Å, all of the Fe2–Fe2 pairs at 2.84 Å and none of the Fe1–Fe1 pairs at 2.98 Å (0.6 μB on only half of the Ti, 0.1 μB on V and 1.1 to 1.7 μB on Fe)", "energy_meV_per_magnetic_atom": 96}, {"order": "spins opposed in none of the Fe2–Fe2 pairs at 2.84 Å and half of the Fe1–Fe1 pairs at 2.98 Å (no moment on Ti, no moment on V and 1.0 to 1.5 μB on Fe)", "energy_meV_per_magnetic_atom": 96}]}, "ground_state": {"method": "r²SCAN", "program": "dft", "energy_above_hull_meV_per_atom": 20}, "notes_on_the_results": {"notes": ["By their coarse meshes of k-points, the list's energies can be several meV off.", "Spins are opposed in all of the Fe2–V pairs at 2.54 Å and in none of the Fe2–Fe2 pairs at 2.84 Å.", "This is the lowest state found from 42 collinear starts. The list's distances and energies, per V or Fe atom, are from rougher runs with fewer k-points, on the structure relaxed from parallel spins. Some spins of a parallel start turned over by themselves, so there is no relaxed parallel state to compare with. The list leaves out further states, from +113 up."]}}